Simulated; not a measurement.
{"formula": "HfCu12", "space_group": "I4/mmm", "property": "plasma frequency and Fermi velocity", "method": {"name": "r²SCAN", "program": "The DFT code and BoltzTraP2 26.3.1", "known_error": "In our tests on 28 metals, its plasma frequencies missed the measured ones by 13% in the median and were mostly too high, most of all in the magnets Fe and FeSn, at 1.7 and 2.6 times the measured."}, "notes": ["BoltzTraP2 interpolated the bands from 2376 irreducible k-points. The sums over the Fermi surface are at 300 K, without spin–orbit coupling. The plasma frequency is Drude's, unscreened. All electrons are taken to have one mean free path λ, which isn't calculated. Correlations that make electrons heavier are left out."], "structure": {"cell": {"a": 8.286, "c": 4.705}, "sites": [["Hf", "2a", 0, 0, 0], ["Cu", "8f", 0.25, 0.25, 0.25], ["Cu", "8i", 0.3526, 0, 0], ["Cu", "8j", 0.2861, 0.5, 0]], "relaxed_in": "r²SCAN", "starting_structure": "a calculated one from the Alexandria database"}, "values": {"plasma_frequency_eV": 4.75, "rms_fermi_velocity_1e5_m_per_s": 5.41, "resistivity_times_mean_free_path_1e-16_ohm_m2": 12.7, "lowest_plasma_frequency_eV": 3.95, "highest_plasma_frequency_eV": 5.1, "resistivity_times_mean_free_path_along_best_axis_1e-16_ohm_m2": 11.2, "resistivity_times_mean_free_path_along_worst_axis_1e-16_ohm_m2": 17.3}, "ground_state": {"method": "r²SCAN", "program": "dft", "energy_above_hull_meV_per_atom": 65, "magnetic_order": "none"}, "notes_on_the_results": {"notes": ["The plasma frequency is 5.10 eV in the ab plane and 3.95 along c, with a root mean square of 4.75. On their own k-mesh, these sums have 0.37 states per eV and atom at the Fermi level.", "The resistivity times λ is 11.2 × 10⁻¹⁶ Ω m² in the ab plane and 17.3 along c, with a harmonic mean of 12.7."]}, "run_times": {"this_property": ["r²SCAN single point with band energies (13 atoms, 320 k-points, bands at 60 k-points): 25 s on 4 vCPUs (Intel Xeon).", "r²SCAN single point with band energies, 12 runs (13 atoms, 320 k-points): from 14 s (bands at 134 k-points) to 91 s (bands at 594 k-points) on 16 vCPUs (Intel Xeon), summing to 8.6 min.", "BoltzTraP2, band interpolation and Boltzmann transport, 5 runs (13 atoms, 6 bands): from 7 s (60 irreducible k-points) to 47 s (2,376 irreducible k-points) on 4 vCPUs (AMD EPYC), summing to 79 s.", "Together these used 2.4 vCPU-hours."]}}